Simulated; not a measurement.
{"formula": "Cd2P2O7", "space_group": "P-1", "property": "electric field gradients and quadrupole couplings", "method": {"name": "r²SCAN", "program": "dft", "known_error": "In our tests on 74 crystals, 83 quadrupole couplings of various elements lay typically 10% from the measured ones, and within 25% four times in five, though small ones can be far off."}, "notes": ["The gradients are for atoms at rest. Vzz is the tensor's principal value of largest size. A coupling is the size of eQVzz/h, for the isotope's tabulated quadrupole moment Q (Stone, IAEA, INDC(NDS)-0833, 2021). A site's number counts its element's sites in the structure's order.", "The remaining notes are on the crystal's structure and ground state.", "The gap in r²SCAN is typically 20 to 30% too narrow, by our tests."], "values": {"sites": {"Cd1": {"Vzz_1e21_V_per_m2": 6.35, "asymmetry": 0.6}, "Cd2": {"Vzz_1e21_V_per_m2": 6.22, "asymmetry": 0.7}, "P1": {"Vzz_1e21_V_per_m2": 4.78, "asymmetry": 0.18}, "P2": {"Vzz_1e21_V_per_m2": 6.69, "asymmetry": 0.3}, "O1": {"Vzz_1e21_V_per_m2": 7.7, "asymmetry": 0.66, "Vzz_axis": "towards a neighbouring P", "isotope": "17O", "quadrupole_coupling_size_MHz": 4.76, "highest_NQR_line_MHz": 1.33}, "O2": {"Vzz_1e21_V_per_m2": 8.13, "asymmetry": 0.47, "Vzz_axis": "towards a neighbouring P", "isotope": "17O", "quadrupole_coupling_size_MHz": 5.03, "highest_NQR_line_MHz": 1.45}, "O3": {"Vzz_1e21_V_per_m2": 8.71, "asymmetry": 0.4, "Vzz_axis": "towards a neighbouring P", "isotope": "17O", "quadrupole_coupling_size_MHz": 5.39, "highest_NQR_line_MHz": 1.57}, "O4": {"Vzz_1e21_V_per_m2": 9.27, "asymmetry": 0.8, "Vzz_axis": "towards a neighbouring P", "isotope": "17O", "quadrupole_coupling_size_MHz": 5.74, "highest_NQR_line_MHz": 1.57}, "O5": {"Vzz_1e21_V_per_m2": 9.09, "asymmetry": 0.72, "Vzz_axis": "towards a neighbouring P", "isotope": "17O", "quadrupole_coupling_size_MHz": 5.62, "highest_NQR_line_MHz": 1.56}, "O6": {"Vzz_1e21_V_per_m2": 8.32, "asymmetry": 0.69, "Vzz_axis": "towards a neighbouring P", "isotope": "17O", "quadrupole_coupling_size_MHz": 5.15, "highest_NQR_line_MHz": 1.44}, "O7": {"Vzz_1e21_V_per_m2": 13.0, "asymmetry": 0.45, "Vzz_axis": "at 23° to its shortest bond (to P)", "isotope": "17O", "quadrupole_coupling_size_MHz": 8.03, "highest_NQR_line_MHz": 2.32}}}, "structure": {"cell": {"a": 6.623, "b": 6.655, "c": 6.799, "alpha": 84.23, "beta": 64.85, "gamma": 82.2}, "sites": [["Cd", "2i", 0.1182, 0.1616, 0.2511], ["Cd", "2i", 0.2746, 0.3606, 0.6613], ["P", "2i", 0.2369, 0.6598, 0.2451], ["P", "2i", 0.3616, 0.8649, 0.8096], ["O", "2i", 0.0712, 0.8355, 0.3643], ["O", "2i", 0.1008, 0.5059, 0.2157], ["O", "2i", 0.2108, 0.7432, 0.7653], ["O", "2i", 0.2578, 0.0797, 0.8855], ["O", "2i", 0.3925, 0.568, 0.3492], ["O", "2i", 0.4006, 0.1377, 0.3676], ["O", "2i", 0.4035, 0.7476, 0.0137]], "relaxed_in": "r²SCAN", "starting_structure": "a calculated one from the Materials Project"}, "ground_state": {"method": "r²SCAN", "program": "dft", "energy_above_hull_meV_per_atom": 0, "magnetic_order": "none"}, "notes_on_the_results": {"notes": ["By Löwdin's projections, O4's p orbital along the axis of Vzz holds 1.58 electrons, and the two across it 1.81 each on average; O5's p orbital along the axis of Vzz holds 1.59 electrons, and the two across it 1.80 each on average; O7's p orbital along the axis of Vzz holds 1.49 electrons, and the two across it 1.81 each on average. These counts move charge from anions to cations, so they compare only between sites with like neighbours, and to about 0.03 electron. In our tests such counts followed large changes of a gradient, but not always those of about 10%."]}, "run_times": {"this_property": ["r²SCAN single point with electric field gradients (22 atoms, 180 k-points): 17 s on 16 vCPUs (AMD EPYC).", "r²SCAN single point (22 atoms, 180 k-points): 24 s on 16 vCPUs (AMD EPYC).", "Together these used 11 vCPU-minutes."]}}